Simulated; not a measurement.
{"material": "CuAl", "family": "alloyed compounds of solder joints and wire bonds", "design": {"compound": "CuAl", "pad_additive": "none", "pad_percent": 40, "solder_additive": "none", "solder_percent": 50}, "formula": "CuAl", "started_from": "a measured structure of the plain compound (El-Boragy et al., Journal of the Less-Common Metals 29, 133, 1972; Crystallography Open Database 9017528)", "space_group_of_that_start": "C2/m", "method": "r²SCAN, at 0 K, with the cell and atoms relaxed and without spin–orbit coupling", "check_against_measurements": {"summary": "For plain compounds the change of volume passed its check against diffraction, where differences between two missed by 1.6 percentage points (root mean square, 106 crystals), or 2.1 for those of Fe and Co (19). So did an additive's effect on it in alloys without Fe or Co, missing by 0.8 in 10 series. The heat was compared with calorimetry on 52 crystals, and on 11 additions, whose effects it missed by 3.7 kJ for each mole of atoms, against a bar of 2.5, and the energy above rivals is unchecked.", "properties": {"change of volume": {"bar": "missed, with an error in an additive's effect of 1.01 percentage points in alloys with Fe or Co, the only ones that missed, against a bar of 1 and 1.7 for predicting no change", "least_change_taken_as_resolved": "2.2 percentage points"}, "heat of reaction": {"bar": "missed, with an error in a change of 11 kJ for each mole of atoms, against a bar of 8 and 27 for predicting no change", "least_change_taken_as_resolved": "11.1 kJ/mol of atoms"}}}, "warnings": "The compound is in the lowest of the ordered structures that were tried, which isn't always the one that is known, and it may form only when hot or under pressure. Most measured compounds of Cu, Ni, Fe and Co give out more heat than is calculated, so a positive heat needn't mean that one doesn't form. The rivals are the elements and a list of binary compounds, calculated in the same way, with no solid solutions or ternary compounds. Phonons aren't tested.", "volume_change_on_forming_from_the_solid_elements_percent": 0.08, "heat_of_formation_kJ_per_mole_of_atoms": -23.0, "energy_above_its_rivals_kJ_per_mole_of_atoms": -3.16, "rivals_lowest_mixture_by_shares_of_the_atoms": {"Cu2Al3": 0.658, "Cu9Al4": 0.342}, "largest_move_of_an_atom_on_relaxing_angstrom": 0.1, "largest_strain_of_the_cells_shape_percent": 0.2, "passes_the_test_of_stability": true, "test_of_stability": "On relaxing, no atom moves by over 0.6 Å and the cell's shape strains by at most 12%. The crystal also lies at most 5 kJ for each mole of atoms above its rivals, or, if the compound without additives already lies above its own rivals, at most 5 kJ more than that.", "volume_cubic_angstrom_per_atom": 13.688, "density_g_per_cm3": 5.491, "structure_before_relaxing": {"cell_angstrom": [[6.0325, -2.0525, 0.0], [6.0325, 2.0525, 0.0], [-3.9602, 0.0, 5.6663]], "symbols": ["Cu", "Cu", "Cu", "Cu", "Cu", "Al", "Al", "Al", "Al", "Al"], "fractional_positions": [[0.0, 0.0, 0.0], [0.109, 0.109, 0.446], [0.891, 0.891, 0.554], [0.256, 0.256, 0.272], [0.744, 0.744, 0.728], [0.5, 0.5, 0.5], [0.155, 0.155, 0.853], [0.845, 0.845, 0.147], [0.382, 0.382, 0.777], [0.618, 0.618, 0.223]]}, "structure_after_relaxing": {"cell_angstrom": [[5.9914, -2.032, -0.0018], [5.9914, 2.032, -0.0018], [-3.935, -0.0, 5.6225]], "symbols": ["Cu", "Cu", "Cu", "Cu", "Cu", "Al", "Al", "Al", "Al", "Al"], "fractional_positions": [[0.0, 0.0, 0.0], [0.10877, 0.10877, 0.44551], [0.89123, 0.89123, 0.55449], [0.2578, 0.2578, 0.27516], [0.7422, 0.7422, 0.72484], [0.5, 0.5, 0.5], [0.15582, 0.15582, 0.84999], [0.84418, 0.84418, 0.15001], [0.37744, 0.37744, 0.75885], [0.62256, 0.62256, 0.24115]]}, "unused_percentage": "Where the design's additive is \"none\", nothing is added, and the percentage beside it has no effect.", "run_times": ["r²SCAN relaxation of the cell, 2 runs (10 atoms): 35 to 68 s each on 16 vCPUs (AMD EPYC).", "r²SCAN bands in the DFT code (10 atoms): 10 s on 16 vCPUs (AMD EPYC)."]}